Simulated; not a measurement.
{"formula": "PbY2CoO6", "space_group": "P2_1/c", "property": "electric field gradients and quadrupole couplings", "method": {"name": "r²SCAN+U (U = 2.3 eV on Co)", "program": "dft", "known_error": "In our tests on 74 crystals, none a known magnet or with a U, 83 quadrupole couplings lay typically 10% from the measured ones, but small ones can be far off, and in four salts with nearly degenerate d orbitals Fe's Mössbauer splittings were mostly 1.6 to 3 times too large."}, "notes": ["The gradients are for atoms at rest. Vzz is the tensor's principal value of largest size. A coupling is the size of eQVzz/h, for the isotope's tabulated quadrupole moment Q (Stone, IAEA, INDC(NDS)-0833, 2021). A site's number counts its element's sites in the structure's order.", "Spin–orbit coupling is left out, which can move the gradients at and beside Pb. In our tests it moved some heavy elements' by next to nothing, and Bi's in Bi₂Se₃ by over half.", "We haven't compared a gradient at Pb with measurement, so the known error doesn't cover it.", "The gradients are those of the magnetic state, whose order, uneven filling of the orbitals or slight distortion can give a site a gradient or an asymmetry that the structure's symmetry forbids. Where it makes a site's atoms differ, the largest is given. An NQR line leaves out the hyperfine field of that order, which would split it.", "The remaining notes are on the crystal's structure and ground state.", "In our tests on oxides, the gap in r²SCAN with a U missed measured ones by 0.5 eV on average, and was about as often too wide as too narrow.", "r²SCAN+U can choose the wrong magnetic order, or give one to a crystal that really has none."], "caution": "Some of these results are doubtful; see the notes after them.", "structure": {"cell": {"a": 5.428, "b": 5.751, "c": 9.594, "beta": 122.02}, "sites": [["Pb", "2a", 0, 0, 0], ["Y", "4e", 0.2861, 0.0696, 0.756], ["Co", "2d", 0.5, 0, 0.5], ["O", "4e", 0.1064, 0.0655, 0.2499], ["O", "4e", 0.2788, 0.6934, 0.0804], ["O", "4e", 0.3854, 0.1976, 0.069]], "relaxed_in": "r²SCAN+U (U = 2.3 eV on Co)", "starting_structure": "a calculated one from the Open Quantum Materials Database"}, "values": {"sites": {"Pb": {"Vzz_1e21_V_per_m2": 7.2, "asymmetry": 1.0}, "Y": {"Vzz_1e21_V_per_m2": -10.2, "asymmetry": 0.97}, "Co": {"Vzz_1e21_V_per_m2": 8.75, "asymmetry": 0.87, "Vzz_axis": "at 60° to its shortest bond (to O)", "isotope": "59Co", "quadrupole_coupling_size_MHz": 88.9, "highest_NQR_line_MHz": 17.5}, "O1": {"Vzz_1e21_V_per_m2": 7.53, "asymmetry": 0.23, "isotope": "17O", "quadrupole_coupling_size_MHz": 4.66, "highest_NQR_line_MHz": 1.39}, "O2": {"Vzz_1e21_V_per_m2": 7.09, "asymmetry": 0.24, "isotope": "17O", "quadrupole_coupling_size_MHz": 4.39, "highest_NQR_line_MHz": 1.3}, "O3": {"Vzz_1e21_V_per_m2": 6.95, "asymmetry": 0.19, "isotope": "17O", "quadrupole_coupling_size_MHz": 4.3, "highest_NQR_line_MHz": 1.28}}}, "ground_state": {"method": "r²SCAN+U", "program": "dft", "energy_above_hull_meV_per_atom": 74, "magnetic_order": "antiferromagnetic"}, "notes_on_the_results": {"notes": ["By Löwdin's projections, Co's d orbitals hold 7.22 electrons, and dxy + dx²−y² − (dxz + dyz)/2 − dz² is +0.35, with z along the axis of Vzz. These counts move charge from anions to cations, so they compare only between sites with like neighbours, and to about 0.03 electron. A positive imbalance makes Vzz more positive, but uneven p orbitals, which aren't counted, often outweigh it.", "Where the asymmetry is near 1, Vzz's sign and axis say little.", "The remaining notes are on the crystal's structure and ground state.", "The electrons with a U may settle in several states, and this is the lowest that a search found in this cell."]}, "run_times": {"this_property": ["r²SCAN+U single point with electric field gradients (40 atoms, 96 k-points, spin-polarised): 55 s on 16 vCPUs (AMD EPYC).", "r²SCAN+U single point (40 atoms, 96 k-points, spin-polarised): 3.5 min on 16 vCPUs (Intel Xeon).", "Together these used 71 vCPU-minutes."]}}